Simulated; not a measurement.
{"formula": "NaYBr4", "space_group": "P2/m", "property": "band gap", "method": {"name": "HSE06, without phonons or spin–orbit coupling, but for the values that name the coupling", "program": "dft"}, "notes": ["The change that spin–orbit coupling makes to the gap is from HSE06 made self-consistent with it."], "values": {"band_gap_eV": 4.4, "gap_type": "direct", "valence_top_at": "Γ", "conduction_bottom_at": "Γ", "least_direct_gap_eV": 4.4, "band_gap_with_spin_orbit_eV": 4.27, "least_direct_gap_with_spin_orbit_eV": 4.27}, "structure": {"cell": {"a": 6.265, "b": 4.152, "c": 7.248, "beta": 90.91}, "sites": [["Na", "1a", 0, 0, 0], ["Y", "1f", 0, 0.5, 0.5], ["Br", "2m", 0.2536, 0, 0.6553], ["Br", "2n", 0.2449, 0.5, 0.1884]], "relaxed_in": "r²SCAN+rVV10", "starting_structure": "a calculated one from the Alexandria database"}, "ground_state": {"method": "r²SCAN+rVV10", "program": "dft", "energy_above_hull_meV_per_atom": 15, "band_gap_eV": 3.66, "magnetic_order": "none"}, "notes_on_the_results": {"on_the_method": {"known_error": "In our tests on ten ionic halides to which it gave 4 to 6 eV, HSE06 was 1.1 to 2.6 eV narrower than the measured band gap."}}, "run_times": {"this_property": ["HSE06 single point with band energies (6 atoms, 45 k-points, bands at 7 k-points): 6 s on 16 vCPUs (AMD EPYC).", "r²SCAN+SOC single point with band energies (6 atoms, 32 k-points, with a search for the band edges over many further k-points): 6 s on 16 vCPUs (AMD EPYC).", "HSE06+SOC single point (6 atoms, 45 k-points): 22 s on 16 vCPUs (AMD EPYC).", "r²SCAN single point, 2 runs (6 atoms): 10 s (48 k-points) and 12 s (210 k-points) on 4 vCPUs (Intel Xeon).", "r²SCAN single point with band energies, 2 runs (6 atoms, 48 k-points): 10 s (bands at 5 k-points) and 18 s (bands at 117 k-points) on 4 vCPUs (Intel Xeon).", "Together these used 12 vCPU-minutes."]}}